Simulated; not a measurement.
{"formula": "La6RuRhPt2", "space_group": "R3", "property": "Mössbauer parameters", "of": {"nucleus": "99Ru"}, "method": {"name": "r²SCAN", "program": "dft", "known_error": "In our tests its isomer shifts missed 11 measured ones by 0.06 mm/s on average, of a range of 1.9."}, "notes": ["The parameters are for atoms at rest. Velocities are for the γ ray of 89.4 keV. The coupling is eQVzz, for the excited level's tabulated quadrupole moment Q of +231 mb (Stone, IAEA, INDC(NDS)-0833, 2021).", "The isomer shift is against Ru metal, from the density at the nucleus by a straight line that is fitted to the measured shifts of 11 sites. Four of those are complex ions, which we calculated in salts of our own choice. We haven't compared this nucleus's calculated couplings with measured ones.", "Spin–orbit coupling is left out, which can move the gradients at and beside Pt. In our tests it moved some heavy elements' by next to nothing, and Bi's in Bi₂Se₃ by over half."], "structure": {"cell": {"a": 7.253, "c": 20.04}, "sites": [["La", "9b", -0.0046, 0.3204, 0], ["La", "9b", 0.01, 0.6756, 0.1648], ["Ru", "3a", 0, 0, 0.0822], ["Rh", "3a", 0, 0, 0.5846], ["Pt", "3a", 0, 0, 0.2504], ["Pt", "3a", 0, 0, 0.75]], "relaxed_in": "r²SCAN", "starting_structure": "a calculated one from the Alexandria database"}, "values": {"sites": {"Ru": {"isomer_shift_mm_per_s": 0.27, "quadrupole_coupling_mm_per_s": -0.19, "Vzz_1e21_V_per_m2": -2.42, "asymmetry": 0, "Vzz_axis": "along c"}}}, "ground_state": {"method": "r²SCAN", "program": "dft", "energy_above_hull_meV_per_atom": 56, "magnetic_order": "none"}, "notes_on_the_results": {"notes": ["By Löwdin's projections, Ru's d orbitals hold 7.59 electrons, and dxy + dx²−y² − (dxz + dyz)/2 − dz² is +0.03, with z along the axis of Vzz. These counts move charge from anions to cations, so they compare only between sites with like neighbours, and to about 0.03 electron. A positive imbalance makes Vzz more positive, but uneven p orbitals, which aren't counted, often outweigh it."]}, "run_times": {"this_property": ["r²SCAN single point with electric field gradients, 2 runs (10 atoms): 36 s (9×9×9 k-mesh) and 55 s (1,600 k-points) on 16 vCPUs (AMD EPYC).", "r²SCAN single point (10 atoms, 7×7×7 k-mesh): 24 s on 16 vCPUs (AMD EPYC).", "Together these used 31 vCPU-minutes."]}}